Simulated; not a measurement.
{"formula": "Cs2AgMnS4", "space_group": "Fddd", "property": "band gap", "method": {"name": "HSE06, without phonons or spin–orbit coupling", "program": "dft", "known_error": "In our tests on 44 magnetic insulators of 3d metals, HSE06 missed the measured gap, mostly an edge of absorption, by 0.7 eV on average, and was usually too wide."}, "notes": ["Whether the gap is direct is judged in the zone of the magnetic cell, which is twice as large as the crystal's primitive cell and folds its bands.", "The remaining notes are on the crystal's structure and ground state.", "r²SCAN+rVV10 can choose the wrong magnetic order, or give one to a crystal that really has none."], "caution": "The crystal's structure or ground state is in some doubt; see the notes after the results.", "values": {"band_gap_eV": 1.03, "gap_type": "indirect, but nearly direct", "least_direct_gap_eV": 1.06}, "structure": {"origin_choice": 2, "cell": {"a": 5.854, "b": 13.579, "c": 23.572}, "sites": [["Cs", "16g", 0.125, 0.125, 0.302], ["Ag", "8a", 0.125, 0.125, 0.125], ["Mn", "8b", 0.125, 0.125, 0.625], ["S", "32h", 0.0779, 0.2826, 0.8217]], "relaxed_in": "r²SCAN+rVV10", "starting_structure": "a calculated one from the Alexandria database"}, "ground_state": {"method": "r²SCAN+rVV10", "program": "dft", "energy_above_hull_meV_per_atom": 76, "band_gap_eV": 0.72, "magnetic_order": "antiferromagnetic", "kind_of_order_is_decided_in_this_method": false}, "notes_on_the_results": {"notes": ["The remaining notes are on the crystal's structure and ground state.", "The magnetic order is undecided, since the lowest states are too close to rank with confidence.", "The gap depends on the order: in r²SCAN+rVV10 and on the same k-points, another state, with a net moment of 2.0 μB per formula unit, has a gap that is 0.20 eV narrower."]}, "run_times": {"this_property": ["HSE06 single point with band energies, 2 runs (32 atoms, 6 k-points, bands at 7 k-points, spin-polarised): 99 s to 2.0 min each on 32 vCPUs (Intel Xeon).", "PBEsol+U single point, 4 runs (32 atoms, 4 k-points, spin-polarised): 33 to 68 s each on 4 vCPUs (Intel Xeon), summing to 3.6 min.", "PBEsol+U search for the lowest filling of the orbitals (32 atoms, 4 k-points, spin-polarised, light settings): 1.8 min on 4 vCPUs (Intel Xeon).", "Together these used 2.3 vCPU-hours."]}}